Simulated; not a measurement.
{"formula": "Ce2Mo2C3", "space_group": "C2/m", "property": "Bader charges", "method": {"name": "r²SCAN, with Bader's analysis of the density", "program": "our DFT code", "known_error": "In our tests on over 100 crystals, our DFT code's and VASP's mean charges of an element differed by 0.01 e in the median, and by about 0.3 e at most, in perchlorates, where our DFT code's match a calculation with all the electrons."}, "notes": ["A Bader charge is not an oxidation state: in a salt it's usually smaller, and in an alloy it also counts how the atoms share the space.", "Our own script averages the atoms' charges, and gives any maximum of the density on a bond between two like atoms of a non-metal or metalloid to those atoms.", "Electrons between the atoms, as in an electride, count as an atom's unless the density has a maximum there.", "The remaining notes are on the crystal's structure and ground state.", "r²SCAN leaves the 4f electron of trivalent Ce at the Fermi level, which can make an insulator a metal. A partly filled 4f shell has several states in r²SCAN, and a calculation can end in one that is up to 0.1 eV per atom above the lowest."], "caution": "The crystal's structure or ground state is in some doubt; see the notes after the results.", "structure": {"cell": {"a": 12.16, "b": 3.352, "c": 5.765, "beta": 115.28}, "sites": [["Ce", "4i", 0.3964, 0, 0.196], ["Mo", "4i", 0.1592, 0, 0.3244], ["C", "2a", 0, 0, 0], ["C", "4i", 0.2524, 0, 0.7387]], "relaxed_in": "r²SCAN", "starting_structure": "a calculated one from the Materials Project"}, "values": {"mean_charges_e": {"Ce": 1.48, "Mo": 0.91, "C": -1.59}, "mean_basin_volumes_Å3": {"Ce": 18.9, "Mo": 15.7, "C": 12.4}}, "ground_state": {"method": "r²SCAN", "program": "our DFT code", "energy_above_hull_meV_per_atom": 0, "magnetic_order": "none"}, "notes_on_the_results": {"notes": ["The remaining notes are on the crystal's structure and ground state.", "Learned potentials relaxed some other structures of this formula and put them higher, and DFT didn't calculate them, so one may still be lower."]}, "run_times": {"this_property": ["Our DFT code, r²SCAN single point with Bader charges (7 atoms, 972 k-points): 28 s on 16 vCPUs (AMD EPYC)."]}}